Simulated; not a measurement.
{"formula": "Cd5TeS4", "space_group": "R3m", "property": "spin–orbit splittings at the band edges", "method": {"name": "r²SCAN with spin–orbit coupling", "program": "dft", "known_error": "In our tests on 11 semiconductors with no atom heavier than tellurium, r²SCAN's split-off energies were typically 5% under the measured ones (in Carrier and Wei, arXiv:cond-mat/0403409), while its gaps are usually too narrow, and its spin splittings have had only one test against measurement (Sakano et al., arXiv:1205.3005)."}, "notes": ["The bands, and so the gap, were made self-consistent with spin–orbit coupling, with no atom moved.", "The remaining notes are on the crystal's structure and ground state.", "With spin–orbit coupling a gap in r²SCAN+rVV10 is usually too narrow, so it needn't be nearer the real one than the gap without."], "caution": "The crystal's structure or ground state is in some doubt; see the notes after the results.", "structure": {"cell": {"a": 4.226, "c": 51.896}, "sites": [["Cd", "3a", 0, 0, 0], ["Cd", "3a", 0, 0, 0.1909], ["Cd", "3a", 0, 0, 0.3966], ["Cd", "3a", 0, 0, 0.5883], ["Cd", "3a", 0, 0, 0.7938], ["Te", "3a", 0, 0, 0.6425], ["S", "3a", 0, 0, 0.0485], ["S", "3a", 0, 0, 0.2399], ["S", "3a", 0, 0, 0.4456], ["S", "3a", 0, 0, 0.8427]], "relaxed_in": "r²SCAN+rVV10", "starting_structure": "a calculated one from the Alexandria database"}, "values": {"r²SCAN_gap_without_the_coupling_eV": 0.21, "r²SCAN_gap_with_the_coupling_eV": 0.0}, "measured": ["Measured on CdS0.8Te0.2 (alloy, wurtzite, P63mc): optical gap 2.0 eV (film, direct allowed transition, optical transmission)."], "ground_state": {"method": "r²SCAN+rVV10", "program": "dft", "energy_above_hull_meV_per_atom": 33, "magnetic_order": "none"}, "notes_on_the_results": {"notes": ["With the coupling any gap is under 0.05 eV in this functional, so there are no band edges to tell of.", "HSE06 with the coupling keeps a gap, of 0.30 eV.", "The remaining notes are on the crystal's structure and ground state.", "Another structure of this formula, one from the Materials Project in space group I-4m2, lies 10 meV per atom below the crystal.", "In r²SCAN+rVV10, a gap as narrow as this crystal's is often half the real one, or less."]}, "run_times": {"this_property": ["r²SCAN single point, 2 runs (10 atoms): 9 s (49 k-points) and 15 s (169 k-points) on 4 vCPUs (AMD EPYC).", "r²SCAN single point with band energies, 2 runs (10 atoms, 121 k-points): 14 s (bands at 3 k-points) and 29 s (bands at 60 k-points) on 4 vCPUs (AMD EPYC).", "r²SCAN+SOC single point with band energies (10 atoms, 64 k-points, with a search for the band edges over many further k-points): 33 s on 16 vCPUs (AMD EPYC).", "Together these used 13 vCPU-minutes."]}}